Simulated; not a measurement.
{"material": "amorphous SiO₂/largely crystalline HfO₂ with an oxide layer of Gd", "family": "dipole layers between amorphous silica and largely crystalline hafnia", "design": {"dopant": "Gd", "codopant": null, "share": 50}, "added_cations_1e14_per_cm2": {"Gd": 7.26}, "method": "Learned potentials made this structure. NEP89 quenched the two films, and PET-MAD relaxed them, and then, with every mass set to 25 u, melted the middle of the stack at 5000 K, held it at 3200 K for 4.5 ps, cooled it to 1400 K in 9 ps and then to 100 K, and relaxed it. r²SCAN in VASP at 420 eV (PAW, Γ point, dipole correction) then relaxed it for up to 12 steps, towards 0.12 eV/Å. Atoms tagged 0 stayed where the potentials put them, and those tagged 2 moved as one body. A threshold shift is the vacuum step of a blank, which is the same stack with a layer of HfO₂, less this stack's. The learned potential is poor for open 4f shells, so it melted Y in place of Gd, and only the DFT relaxation tells the two apart. There Gd is trivalent, with its 4f electrons held in the core, so their levels are left out of the gap. Our DFT code has no PAW file of Eu, Gd or Yb with 4f in the core, so VASP calculated these cells. The undoped ones are our DFT code's.", "check_against_measurements": "This method missed its check: for six elements, differences between mean shifts were 0.32 V off, where 0.25 was allowed and predicting no change gives 0.44. That supports a large change's direction, and not its size. The other quantities are unchecked. Measured with Gd alone, in other stacks: about −0.35 V from a cap of unknown dose, though +0.11 V without the gate's silicon overlayer (Caraveo-Frescas et al., Applied Physics Letters, 2012).", "limits": "There is no silicon channel, gate metal or fixed charge, and the layer was put at the interface by hand. The potentials have no explicit long-range electrostatics. PET-MAD's energies favour large dipoles more than r²SCAN's do, so it probably exaggerates differences between layers. The slab's free faces can set its gap. The melt's height is fixed by an assumed volume for each oxide, which the added thickness mostly repeats.", "note": "This is one small glass. Its step scatters from glass to glass by 0.6 to 1.2 V, depending on the layer, so only the mean of many is a prediction. A state's shares are of its weight inside VASP's PAW spheres, and another division would give other shares.", "zero_of_the_shifts": "The blank only adds HfO₂ to HfO₂, which should shift nothing, yet its vacuum step lies 0.26 ± 0.05 V from that of the stack with no layer, for an unknown cause. So the zero of these shifts is unsure by about that much, and those from the blank were mostly more negative than the measured ones.", "threshold_shift_of_all_cells_V": {"mean": -0.396, "standard_error": 0.07, "cells": 127, "mean_from_the_stack_with_no_layer": -0.132}, "r2SCAN": {"vacuum_step_hafnia_less_silica_eV": -1.549, "slab_gap_eV": 3.89, "highest_filled_state_shares": {"Si": 0.01, "O": 0.91, "Hf": 0.01, "Gd": 0.08}, "lowest_empty_state_shares": {"Si": 0.0, "O": 0.14, "Hf": 0.85, "Gd": 0.01}, "threshold_shift_V": 0.308, "largest_force_left_eV_per_angstrom": 0.377, "dopants": {"Gd": {"effective_coordination_number": 5.29, "oxygen_bond_angstrom": 2.298, "share_of_its_oxygens_on_Si": 0.52, "share_of_its_oxygens_on_Hf": 0.52}}, "Si_O_Si_bridges": 39, "oxygens_on_one_Si": 18, "O_O_bonds": 0}, "structure_from_the_learned_potentials": {"cell_angstrom": [10.5, 10.5, 29.0], "elements": "Si Si O O O O Si Si O Si Si Si O O Si O O O O O Si Si Si O Si Si O O Si Si O Si O O O O O Si Si O O O O O O O O O O O Si O Si O O O Si O O O Si O O O O O O O O Si Si O O O O O Hf Hf Hf O O O Hf O O O O O Hf O Hf O Hf O O O O Hf O O Hf O Hf Hf Hf O O Hf Hf O Hf O O O O O Hf O O O O O Hf Hf Hf O Hf O Hf O O O O O O Hf O O O O O Hf O Hf O O Gd O Gd O O Gd Gd O Gd O O O O Gd O Gd O Gd", "tags": "11101110100010000010101010011111000100001110011001001010010111100110010111211111121212222121212112221222111211222212111221212112221111222222112111111111111111111111", "positions_angstrom": [[0.528, 1.418, 10.341], [8.112, 1.076, 9.066], [1.891, 5.643, 9.435], [2.651, 1.291, 7.093], [5.776, 9.368, 15.615], [7.247, 8.296, 12.747], [3.675, 8.652, 12.343], [8.625, 1.405, 5.984], [6.923, 6.001, 11.336], [2.862, 2.906, 7.024], [1.826, 6.92, 8.376], [10.411, 3.842, 5.934], [4.134, 4.68, 13.333], [6.499, 3.457, 7.257], [7.624, 4.631, 7.301], [4.256, 3.054, 6.102], [7.015, 5.874, 6.477], [8.949, 10.359, 5.561], [4.893, 7.765, 11.697], [7.37, 8.236, 5.435], [7.084, 1.31, 16.836], [3.783, 0.12, 7.131], [2.21, 4.062, 9.705], [3.461, 9.398, 6.1], [6.513, 7.59, 11.496], [7.291, 8.768, 8.642], [8.755, 1.414, 7.627], [8.151, 3.717, 11.385], [6.915, 2.583, 11.259], [8.081, 5.15, 10.482], [7.03, 1.402, 12.303], [7.423, 5.42, 15.736], [2.096, 7.242, 5.23], [6.136, 8.044, 7.752], [7.091, 1.838, 5.498], [6.589, 4.262, 15.098], [9.135, 4.276, 6.847], [0.604, 6.722, 5.718], [6.324, 7.329, 6.288], [3.176, 3.6, 8.482], [0.846, 3.071, 9.899], [0.79, 1.465, 11.928], [7.127, 2.169, 9.701], [7.843, 4.937, 8.865], [9.776, 2.42, 5.352], [7.206, 8.14, 10.11], [1.582, 8.357, 9.062], [1.421, 3.504, 6.517], [3.222, 7.095, 7.553], [9.474, 5.79, 10.907], [3.409, 7.758, 6.075], [8.639, 8.682, 7.682], [4.19, 3.551, 12.192], [4.869, 7.239, 5.566], [2.864, 9.261, 11.078], [10.0, 7.893, 5.453], [8.78, 8.806, 6.034], [1.534, 0.444, 9.556], [7.026, 10.352, 8.889], [5.526, 3.439, 11.284], [1.223, 8.307, 14.148], [4.145, 2.191, 13.109], [0.065, 8.418, 13.067], [5.224, 0.85, 6.906], [3.758, 9.966, 8.592], [0.967, 7.073, 15.262], [2.912, 3.834, 11.16], [0.204, 5.249, 5.097], [0.657, 6.54, 7.335], [2.471, 9.625, 9.566], [5.748, 2.313, 6.385], [9.479, 1.023, 9.998], [5.479, 8.332, 17.911], [1.53, 3.145, 14.011], [7.981, 2.597, 23.898], [9.216, 9.729, 19.851], [4.606, 6.295, 17.147], [4.338, 4.206, 19.783], [5.929, 7.732, 19.754], [1.46, 9.7, 20.255], [2.116, 10.049, 17.56], [2.731, 6.102, 23.891], [10.022, 6.383, 16.595], [10.423, 2.6, 23.84], [3.693, 4.944, 16.046], [7.983, 6.096, 23.893], [2.724, 9.601, 23.895], [10.376, 7.853, 21.884], [9.128, 7.849, 23.47], [2.513, 4.423, 19.282], [6.541, 9.597, 22.37], [9.133, 5.666, 19.584], [9.128, 0.846, 23.472], [7.761, 7.826, 18.762], [7.654, 4.344, 22.081], [3.916, 10.063, 19.137], [6.35, 9.665, 20.322], [3.875, 0.848, 23.47], [5.127, 0.847, 21.886], [7.656, 0.845, 22.084], [0.456, 4.478, 19.52], [5.127, 7.846, 21.883], [3.875, 7.85, 23.467], [3.877, 4.349, 23.472], [7.216, 8.635, 16.851], [3.686, 1.003, 15.717], [0.508, 5.494, 13.081], [1.291, 6.102, 22.364], [5.405, 0.9, 19.72], [0.44, 4.955, 17.574], [6.541, 6.096, 22.369], [7.655, 7.848, 22.082], [5.127, 4.347, 21.887], [10.378, 0.848, 21.884], [3.288, 7.809, 16.921], [10.424, 6.101, 23.837], [9.562, 7.698, 19.823], [8.169, 0.051, 16.852], [3.786, 2.139, 19.577], [2.405, 7.852, 22.076], [2.406, 0.851, 22.079], [9.031, 8.17, 16.183], [6.54, 2.594, 22.37], [9.706, 1.171, 19.926], [1.288, 9.602, 22.365], [1.307, 9.752, 14.905], [2.171, 0.771, 19.228], [10.419, 9.602, 23.84], [1.292, 2.6, 22.367], [2.73, 2.601, 23.896], [9.128, 3.094, 19.662], [8.761, 5.855, 14.876], [6.538, 5.876, 20.282], [6.33, 2.726, 20.193], [5.166, 9.597, 23.838], [9.128, 4.345, 23.468], [5.172, 2.597, 23.844], [5.174, 6.101, 23.843], [7.976, 9.597, 23.903], [2.406, 4.35, 22.081], [4.169, 6.594, 19.261], [7.61, 4.26, 18.969], [10.378, 4.346, 21.882], [4.129, 9.857, 16.894], [6.412, 6.694, 16.112], [0.199, 7.833, 18.118], [2.257, 5.259, 14.332], [1.047, 2.355, 20.254], [2.366, 1.08, 13.868], [7.548, 2.602, 17.64], [5.793, 0.658, 17.716], [2.338, 7.931, 19.032], [0.0, 9.813, 16.876], [6.524, 1.529, 15.328], [9.24, 6.842, 12.863], [5.497, 4.567, 18.193], [4.157, 9.934, 13.178], [2.657, 7.813, 13.37], [8.205, 5.237, 17.181], [0.12, 3.641, 12.312], [1.025, 6.384, 20.237], [6.21, 10.452, 13.711], [0.262, 1.006, 18.287], [4.828, 3.116, 15.17]]}, "structure_after_r2SCAN": {"cell_angstrom": [10.5, 10.5, 29.0], "elements": "Si Si O O O O Si Si O Si Si Si O O Si O O O O O Si Si Si O Si Si O O Si Si O Si O O O O O Si Si O O O O O O O O O O O Si O Si O O O Si O O O Si O O O O O O O O Si Si O O O O O Hf Hf Hf O O O Hf O O O O O Hf O Hf O Hf O O O O Hf O O Hf O Hf Hf Hf O O Hf Hf O Hf O O O O O Hf O O O O O Hf Hf Hf O Hf O Hf O O O O O O Hf O O O O O Hf O Hf O O Gd O Gd O O Gd Gd O Gd O O O O Gd O Gd O Gd", "tags": "11101110100010000010101010011111000100001110011001001010010111100110010111211111121212222121212112221222111211222212111221212112221111222222112111111111111111111111", "positions_angstrom": [[0.581, 1.453, 10.381], [8.158, 1.059, 9.072], [1.942, 5.665, 9.445], [2.651, 1.291, 7.093], [6.212, 9.807, 15.329], [7.505, 8.529, 12.666], [3.879, 8.71, 12.248], [8.625, 1.405, 5.984], [7.2, 6.118, 11.433], [2.862, 2.906, 7.024], [1.826, 6.92, 8.376], [10.411, 3.842, 5.934], [4.284, 4.798, 13.204], [6.499, 3.457, 7.257], [7.624, 4.631, 7.301], [4.256, 3.054, 6.102], [7.015, 5.874, 6.477], [8.949, 10.359, 5.561], [5.119, 7.811, 11.721], [7.37, 8.236, 5.435], [7.557, 1.774, 16.524], [3.783, 0.12, 7.131], [2.258, 4.09, 9.726], [3.461, 9.398, 6.1], [6.732, 7.691, 11.544], [7.291, 8.768, 8.642], [8.755, 1.414, 7.627], [8.47, 3.95, 11.216], [7.208, 2.859, 11.145], [8.284, 5.397, 10.367], [7.485, 1.761, 12.242], [7.804, 5.857, 15.379], [2.096, 7.242, 5.23], [6.136, 8.044, 7.752], [7.091, 1.838, 5.498], [6.953, 4.736, 14.701], [9.135, 4.276, 6.847], [0.604, 6.722, 5.718], [6.324, 7.329, 6.288], [3.176, 3.6, 8.482], [0.914, 3.099, 9.967], [0.873, 1.518, 11.969], [7.243, 2.237, 9.658], [7.843, 4.937, 8.865], [9.776, 2.42, 5.352], [7.307, 8.133, 10.08], [1.545, 8.386, 8.998], [1.421, 3.504, 6.517], [3.222, 7.095, 7.553], [9.616, 6.226, 10.527], [3.409, 7.758, 6.075], [8.639, 8.682, 7.682], [4.442, 3.699, 12.038], [4.869, 7.239, 5.566], [2.982, 9.091, 10.97], [10.0, 7.893, 5.453], [8.78, 8.806, 6.034], [1.594, 0.448, 9.647], [7.026, 10.352, 8.889], [5.818, 3.713, 11.188], [1.559, 8.517, 14.044], [4.548, 2.319, 12.935], [0.515, 8.686, 12.857], [5.224, 0.85, 6.906], [3.758, 9.966, 8.592], [1.241, 7.295, 15.106], [3.123, 3.837, 11.078], [0.204, 5.249, 5.097], [0.657, 6.54, 7.335], [2.478, 9.599, 9.546], [5.748, 2.313, 6.385], [9.543, 1.026, 9.996], [5.984, 8.844, 17.603], [1.696, 3.256, 14.054], [8.55, 3.22, 23.519], [9.853, 10.332, 19.266], [5.058, 6.764, 16.856], [4.851, 4.785, 19.459], [6.487, 8.317, 19.412], [1.964, 10.354, 19.925], [2.644, 10.537, 17.323], [3.3, 6.724, 23.512], [10.315, 6.778, 16.521], [10.991, 3.222, 23.461], [4.133, 5.401, 15.835], [8.552, 6.718, 23.514], [3.293, 10.223, 23.516], [10.945, 8.475, 21.505], [9.696, 8.471, 23.091], [3.067, 5.02, 18.857], [7.109, 10.219, 21.991], [9.759, 6.272, 18.917], [9.697, 1.468, 23.093], [8.299, 8.404, 18.421], [8.222, 4.966, 21.702], [4.46, 10.63, 18.887], [6.934, 10.269, 19.957], [4.443, 1.47, 23.092], [5.695, 1.469, 21.507], [8.224, 1.467, 21.705], [1.044, 5.025, 19.093], [5.696, 8.468, 21.504], [4.443, 8.472, 23.088], [4.446, 4.971, 23.093], [7.696, 9.106, 16.482], [4.184, 1.31, 15.408], [0.736, 5.541, 12.803], [1.86, 6.724, 21.985], [5.96, 1.48, 19.366], [0.985, 5.303, 17.123], [7.11, 6.718, 21.99], [8.223, 8.471, 21.703], [5.695, 4.97, 21.508], [10.947, 1.47, 21.506], [3.777, 8.298, 16.674], [10.992, 6.723, 23.458], [10.08, 8.295, 19.462], [8.624, 0.512, 16.509], [4.352, 2.73, 19.203], [2.973, 8.475, 21.697], [2.975, 1.474, 21.7], [9.496, 8.595, 15.918], [7.109, 3.216, 21.992], [10.309, 1.785, 19.528], [1.857, 10.224, 21.986], [1.69, 9.969, 14.781], [2.746, 1.369, 18.877], [10.987, 10.224, 23.461], [1.86, 3.223, 21.988], [3.298, 3.223, 23.517], [9.695, 3.686, 19.322], [9.185, 6.271, 14.626], [7.184, 6.486, 19.918], [6.882, 3.316, 19.864], [5.734, 10.219, 23.459], [9.697, 4.968, 23.089], [5.74, 3.219, 23.465], [5.742, 6.723, 23.464], [8.545, 10.22, 23.524], [2.974, 4.973, 21.702], [4.743, 7.11, 19.0], [8.112, 4.76, 18.64], [10.946, 4.969, 21.503], [4.622, 10.291, 16.649], [6.836, 7.14, 15.828], [0.73, 8.325, 17.828], [2.392, 5.416, 14.278], [1.628, 2.971, 19.898], [2.648, 1.262, 13.68], [8.032, 3.019, 17.408], [6.263, 1.128, 17.389], [2.878, 8.5, 18.784], [0.435, 10.3, 16.705], [6.966, 2.034, 15.054], [9.62, 7.159, 12.548], [6.015, 5.079, 17.892], [4.263, 10.125, 12.91], [2.979, 7.903, 13.371], [8.553, 5.598, 16.838], [0.066, 3.574, 12.564], [1.564, 6.916, 19.902], [6.234, 10.969, 13.463], [0.879, 1.688, 17.911], [5.192, 3.54, 14.979]]}, "run_times": ["melt and quench of 2 cells with the learned potential PET-MAD, 64 runs (164 atoms): 2,354 to 4,982 s each on 4 vCPUs (AMD EPYC, Intel Xeon).", "r²SCAN relaxation in VASP, 128 runs (164 atoms): 1,077 to 14,718 s each on 16 vCPUs (AMD EPYC, Intel Xeon).", "HSE06 single point in VASP, 4 runs (164 atoms): 1,086 to 1,858 s each on 16 vCPUs (AMD EPYC)."]}